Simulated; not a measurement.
{"formula": "C28H32MnN10O8", "space_group": "P-1", "property": "refractive index and optical absorption", "method": {"name": "r²SCAN+rVV10 by independent particles, moved to HSE06's gap, without excitons, local fields, phonons or spin–orbit coupling", "program": "dft", "known_error": "We have no test on magnets, and in our tests on 54 other crystals with direct gaps over 1.2 eV, it missed the refractive index measured below the gap by 3% on average."}, "notes": ["In a magnet one shift for all transitions is crude, and those within an ion's own shell, which colour many such crystals, are missing. Local fields would lower the index and the absorption most for light polarised perpendicular to its chains.", "The onsets share the error of HSE06's gap. In our tests on eight chalcogenides of divalent manganese, HSE06 missed the measured gap by 0.3 eV on average, and was about 1 eV too narrow in the one oxide.", "The remaining notes are on the crystal's structure and ground state.", "Without a U, the gap in r²SCAN+rVV10 of a compound with moments on an open d shell can be several times too narrow.", "r²SCAN+rVV10 can choose the wrong magnetic order, or give one to a crystal that really has none."], "caution": "The crystal's structure or ground state is in some doubt; see the notes after the results.", "values": {"refractive_index_at_long_wavelengths": 1.67, "electronic_permittivity": 2.79, "refractive_index_at_589_nm": 1.7, "refractive_index_at_589_nm_by_polarisation": {"at 39° from c": 1.64, "at 53° from a": 1.68, "at 34° from b": 1.77}, "birefringence_at_long_wavelengths": 0.122, "birefringence_at_589_nm": 0.13, "abbe_number": 39, "onset_of_direct_absorption_at_1_per_μm_eV": 5.23, "onset_above_band_gap_eV": 1.54, "onset_of_direct_absorption_at_10_per_μm_eV": 6.3, "direct_absorption_at_589_nm_per_μm": 0, "efficiency_of_an_ideal_solar_cell_0.5_μm_thick_by_direct_absorption_percent": 0.1}, "structure": {"cell": {"a": 7.998, "b": 9.942, "c": 10.625, "alpha": 100.52, "beta": 106.92, "gamma": 106.99}, "sites": [["Mn", "1a", 0, 0, 0], ["C", "2i", 0.0421, 0.9098, 0.273], ["C", "2i", 0.0904, 0.8543, 0.498], ["C", "2i", 0.2075, 0.3463, 0.0457], ["C", "2i", 0.1664, 0.733, 0.5094], ["C", "2i", 0.2127, 0.6625, 0.4062], ["C", "2i", 0.1851, 0.6881, 0.6279], ["C", "2i", 0.2744, 0.5469, 0.4216], ["C", "2i", 0.3003, 0.0908, 0.3217], ["C", "2i", 0.3105, 1.0506, 0.4391], ["C", "2i", 0.3806, 0.4561, 0.1091], ["C", "2i", 0.2516, 0.5758, 0.6454], ["C", "2i", 0.2948, 0.5039, 0.5406], ["C", "2i", 0.4092, 0.2406, 0.089], ["C", "2i", 0.2913, 0.5418, 0.7812], ["O", "2i", 0.1646, 0.8812, 0.9306], ["O", "2i", 0.3786, 0.1938, 0.7481], ["O", "2i", 0.3404, 0.7725, 0.1188], ["O", "2i", 0.4306, 0.0207, 0.8337], ["N", "2i", 0.1318, 1.0018, 0.218], ["N", "2i", 0.1445, 0.9356, 0.4066], ["N", "2i", 0.2266, 0.2119, 0.0339], ["N", "2i", 0.5071, 0.387, 0.1357], ["N", "2i", 0.4883, 0.1473, 0.8205], ["H", "2i", 0.0712, 0.3548, 0.0089], ["H", "2i", 0.0635, 0.1908, 0.5402], ["H", "2i", 0.0977, 0.1721, 0.7779], ["H", "2i", 0.1395, 0.9324, 0.5997], ["H", "2i", 0.2016, 0.6968, 0.3136], ["H", "2i", 0.24, 0.8514, 1.0041], ["H", "2i", 0.1485, 0.7424, 0.7085], ["H", "2i", 0.3059, 0.4901, 0.3395], ["H", "2i", 0.252, 0.9392, 0.8957], ["H", "2i", 0.4248, 0.5743, 0.1389], ["H", "2i", 0.4033, 0.1776, 0.3067], ["H", "2i", 0.4161, 0.0938, 0.541], ["H", "2i", 0.2136, 0.5816, 0.8388], ["H", "2i", 0.3454, 0.415, 0.5524], ["H", "2i", 0.2559, 0.4243, 0.7684], ["H", "2i", 0.4732, 0.1594, 0.0995]], "relaxed_in": "r²SCAN+rVV10", "starting_structure": "a measured one from the Crystallography Open Database"}, "ground_state": {"method": "r²SCAN+rVV10", "program": "dft", "energy_above_hull_meV_per_atom": 287, "magnetic_order": "ferromagnetic", "kind_of_order_is_decided_in_this_method": false}, "notes_on_the_results": {"notes": ["Every transition is moved up by 1.74 eV, which makes the least direct gap 3.70 eV, as in HSE06. That is also its band gap, to within 0.02 eV.", "The transition across r²SCAN+rVV10's least direct gap, at Γ, is forbidden or nearly so: its Kane energy 2|p|²/m is under 0.01 eV. The first transition at that point whose mean Kane energy is 1 eV or more lies 2.99 eV higher.", "Direct absorption that is under 1 per μm, but can still matter in a thick piece, begins at the least direct gap of 3.70 eV.", "Some polarisation reaches 1 per μm at 3.97 eV, and each has done so by 5.56 eV. But they don't all reach it at once until 6.07 eV.", "Up to 11 eV, the mean ε₂, smoothed by 0.1 eV, has peaks of 6.3 at 7.0 eV, 2.2 at 8.1 eV and 1.2 at 9.3 eV.", "The remaining notes are on the crystal's structure and ground state.", "The crystal's relaxation moved far from the starting structure.", "Its volume ends 8% smaller than in the measured structure from which it began. The calculation leaves out thermal and zero-point expansion.", "The magnetic order is undecided, since the lowest states are too close to rank with confidence. The spins lie 8.0 Å or more apart and hardly couple, so they would be paramagnetic at all but the lowest temperatures."]}, "run_times": {"this_property": ["HSE06 single point with band energies (79 atoms, 12 k-points, bands at 6 k-points, spin-polarised): 83 s on 32 vCPUs (AMD EPYC).", "r²SCAN+rVV10 single point with independent-particle optics, 2 runs (79 atoms, 72 k-points, spin-polarised): 4.3 min (1 k-point for the optics, 106 empty bands) and 2.1 h (189 empty bands, k·p interpolation between the k-points) on 16 vCPUs (AMD EPYC).", "Together these used 35 vCPU-hours."]}}